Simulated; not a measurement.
{"material": "amorphous SiO₂/largely crystalline HfO₂ with an oxide layer of 75% Li and 25% Ta", "family": "dipole layers between amorphous silica and largely crystalline hafnia", "design": {"dopant": "Ta", "codopant": "Li", "share": 75}, "added_cations_1e14_per_cm2": {"Li": 5.44, "Ta": 1.81}, "method": "Learned potentials made this structure. NEP89 quenched the two films, and PET-MAD relaxed them, and then, with every mass set to 25 u, melted the middle of the stack at 5000 K, held it at 3200 K for 4.5 ps, cooled it to 1400 K in 9 ps and then to 100 K, and relaxed it. r²SCAN at 500 eV (PAW, Γ point, dipole correction) then relaxed it for up to 12 steps, towards 0.12 eV/Å. Atoms tagged 0 stayed where the potentials put them, and those tagged 2 moved as one body. The undoped stacks' and crystalline oxides' values were calculated beforehand in the DFT code, with the same PAW files. A threshold shift is the vacuum step of a blank, which is the same stack with a layer of HfO₂, less this stack's.", "check_against_measurements": "This method missed its check: for six elements, differences between mean shifts were 0.32 V off, where 0.25 was allowed and predicting no change gives 0.44. That supports a large change's direction, and not its size. The other quantities are unchecked. No measured shift was compared for Li.", "limits": "There is no silicon channel, gate metal or fixed charge, and the layer was put at the interface by hand. The potentials have no explicit long-range electrostatics. PET-MAD's energies favour large dipoles more than r²SCAN's do, so it probably exaggerates differences between layers. The slab's free faces can set its gap. The melt's height is fixed by an assumed volume for each oxide, which the added thickness mostly repeats.", "note": "This is one small glass. Its step scatters from glass to glass by 0.6 to 1.2 V, depending on the layer, so only the mean of many is a prediction. A state's shares are as the DFT code divides it among the atoms, and another division would give other shares.", "zero_of_the_shifts": "The blank only adds HfO₂ to HfO₂, which should shift nothing, yet its vacuum step lies 0.26 ± 0.05 V from that of the stack with no layer, for an unknown cause. So the zero of these shifts is unsure by about that much, and those from the blank were mostly more negative than the measured ones.", "threshold_shift_of_all_cells_V": {"mean": -0.899, "standard_error": 0.077, "cells": 127, "mean_from_the_stack_with_no_layer": -0.644}, "r2SCAN": {"vacuum_step_hafnia_less_silica_eV": 0.747, "slab_gap_eV": 3.289, "highest_filled_state_shares": {"O": 0.94, "Si": 0.0, "Hf": 0.04, "Li": 0.01, "Ta": 0.01}, "lowest_empty_state_shares": {"O": 0.7, "Si": 0.25, "Hf": 0.01, "Li": 0.04, "Ta": 0.0}, "threshold_shift_V": -2.336, "largest_force_left_eV_per_angstrom": 0.097, "dopants": {"Li": {"effective_coordination_number": 2.85, "oxygen_bond_angstrom": 1.976, "share_of_its_oxygens_on_Si": 0.3, "share_of_its_oxygens_on_Hf": 0.75}, "Ta": {"effective_coordination_number": 5.48, "oxygen_bond_angstrom": 1.956, "share_of_its_oxygens_on_Si": 0.08, "share_of_its_oxygens_on_Hf": 0.83}}, "Si_O_Si_bridges": 47, "oxygens_on_one_Si": 3, "O_O_bonds": 0}, "structure_from_the_learned_potentials": {"cell_angstrom": [10.5, 10.5, 28.0], "elements": "O Si O O Si O O O O O O O Si Si O O Si Si O O Si O O O O O O Si Si O Si Si O Si Si Si O Si O O O Si Si O O O O O Si Si O O Si Si O O O O O O Si O O O O Si O O O O Si O O O O Hf O O Hf O O O O O O O Hf O O O O O O Hf O O O O Hf O O O Hf Hf O O Hf Hf O O O O O O O O Hf O Hf O Hf Hf O Hf O Hf O Hf O Hf Hf O Hf O O Hf O Hf Hf O O Hf O Hf Li O O O O Li Ta Li O O Ta Li O O Li Li", "tags": "1110101000100111000001001001111110110001010111110001001000010100101100101222221122111122212121221122121111222111111212221222212121112121222112111111111111111111", "positions_angstrom": [[2.111, 5.47, 9.841], [1.448, 6.677, 10.702], [10.361, 1.584, 10.679], [10.174, 3.996, 5.166], [6.165, 1.689, 11.682], [6.128, 1.006, 5.644], [5.705, 1.662, 10.12], [4.032, 7.667, 8.267], [0.287, 7.834, 7.482], [8.171, 8.088, 7.831], [3.59, 9.07, 12.853], [9.475, 1.37, 5.557], [5.433, 10.312, 6.538], [3.053, 4.218, 9.421], [9.925, 9.028, 9.77], [8.955, 10.007, 11.682], [9.619, 8.668, 8.232], [2.504, 10.096, 6.8], [2.319, 4.42, 5.544], [2.261, 8.677, 5.998], [0.765, 8.012, 5.937], [6.819, 7.037, 9.848], [1.303, 0.606, 6.427], [10.314, 9.224, 5.326], [8.326, 7.5, 11.895], [5.412, 8.695, 6.22], [7.575, 3.194, 5.468], [2.01, 4.76, 12.772], [4.786, 9.424, 11.889], [4.462, 4.279, 10.229], [6.831, 7.06, 11.465], [8.809, 0.907, 10.906], [10.16, 4.031, 9.745], [4.936, 7.294, 6.963], [4.991, 4.443, 11.766], [0.657, 3.046, 10.538], [6.409, 2.52, 7.77], [6.594, 1.3, 8.831], [6.242, 6.45, 7.41], [2.081, 2.895, 9.716], [8.523, 5.543, 8.39], [9.674, 8.367, 11.366], [10.264, 0.127, 6.211], [8.085, 0.965, 9.428], [1.08, 3.691, 11.957], [3.358, 6.954, 14.492], [6.116, 5.63, 11.919], [5.861, 8.197, 12.115], [9.132, 2.937, 5.874], [0.816, 5.0, 5.798], [6.099, 10.469, 8.021], [2.262, 8.005, 10.24], [6.217, 2.586, 6.145], [9.75, 4.507, 8.264], [1.712, 4.594, 14.311], [9.269, 3.171, 7.478], [0.504, 5.069, 7.396], [4.152, 6.164, 6.087], [0.719, 6.55, 5.234], [4.394, 9.458, 10.293], [3.755, 4.588, 6.317], [3.62, 4.62, 12.587], [2.544, 9.824, 8.392], [3.454, 4.271, 7.881], [10.379, 6.896, 10.645], [7.463, 6.754, 8.403], [5.59, 3.042, 12.338], [7.79, 1.797, 11.82], [3.888, 0.28, 6.397], [4.923, 3.544, 5.818], [3.359, 8.707, 9.31], [9.679, 10.195, 7.674], [3.527, 1.79, 16.849], [2.812, 2.408, 20.814], [0.087, 2.399, 21.009], [4.217, 7.649, 21.304], [2.845, 0.65, 22.765], [8.096, 0.651, 22.765], [2.712, 5.867, 18.702], [1.69, 10.112, 14.654], [0.08, 5.896, 21.013], [8.091, 4.15, 22.78], [1.329, 3.852, 18.933], [6.821, 4.528, 18.551], [4.296, 0.977, 19.209], [1.765, 6.316, 12.276], [9.464, 4.146, 21.304], [2.841, 4.148, 22.775], [0.406, 0.644, 22.824], [0.776, 7.501, 15.281], [2.804, 5.893, 20.817], [4.004, 7.447, 19.208], [8.054, 5.894, 20.819], [8.153, 5.954, 18.701], [8.063, 2.41, 20.819], [0.087, 9.394, 21.005], [9.011, 0.569, 19.013], [7.374, 0.399, 17.207], [1.554, 2.398, 22.397], [8.093, 7.647, 22.77], [9.228, 7.75, 19.161], [5.652, 7.654, 22.834], [7.162, 9.887, 15.47], [9.536, 0.75, 16.848], [5.831, 9.602, 18.439], [9.266, 4.124, 19.179], [4.217, 4.15, 21.304], [6.805, 2.402, 22.401], [5.333, 9.398, 21.012], [8.602, 8.834, 16.807], [0.68, 2.002, 16.579], [1.37, 7.344, 18.355], [9.54, 5.778, 17.175], [0.432, 9.742, 17.06], [5.584, 0.618, 15.49], [0.402, 7.647, 22.829], [0.063, 3.928, 17.441], [5.656, 0.65, 22.827], [9.468, 7.645, 21.301], [5.65, 4.15, 22.833], [7.841, 9.275, 18.672], [4.222, 0.652, 21.3], [2.841, 7.647, 22.772], [6.8, 5.899, 22.404], [5.338, 2.403, 21.011], [7.671, 2.74, 18.701], [5.33, 5.902, 21.018], [2.11, 0.27, 16.542], [2.811, 9.397, 20.816], [4.975, 7.959, 17.477], [10.451, 7.706, 17.028], [4.027, 6.18, 17.07], [1.553, 9.394, 22.396], [3.732, 9.612, 16.986], [8.063, 9.397, 20.817], [2.735, 2.361, 18.761], [0.399, 4.146, 22.83], [9.474, 0.646, 21.299], [6.803, 9.399, 22.398], [4.452, 4.157, 15.362], [5.974, 8.277, 15.622], [1.549, 5.894, 22.401], [6.785, 7.346, 18.265], [1.862, 8.324, 13.829], [5.207, 4.229, 17.663], [5.938, 2.402, 17.737], [8.908, 0.29, 14.957], [1.796, 5.004, 16.855], [1.772, 0.684, 18.605], [10.219, 10.264, 13.681], [3.117, 5.355, 15.484], [0.665, 0.083, 9.407], [8.848, 2.722, 17.102], [5.568, 0.312, 12.306], [5.172, 0.701, 17.487], [1.692, 9.355, 19.248], [3.926, 4.167, 19.131], [0.33, 8.66, 12.507], [4.926, 7.846, 14.103], [4.752, 2.356, 15.233]]}, "structure_after_r2SCAN": {"cell_angstrom": [10.5, 10.5, 28.0], "elements": "O Si O O Si O O O O O O O Si Si O O Si Si O O Si O O O O O O Si Si O Si Si O Si Si Si O Si O O O Si Si O O O O O Si Si O O Si Si O O O O O O Si O O O O Si O O O O Si O O O O Hf O O Hf O O O O O O O Hf O O O O O O Hf O O O O Hf O O O Hf Hf O O Hf Hf O O O O O O O O Hf O Hf O Hf Hf O Hf O Hf O Hf O Hf Hf O Hf O O Hf O Hf Hf O O Hf O Hf Li O O O O Li Ta Li O O Ta Li O O Li Li", "tags": "1110101000100111000001001001111110110001010111110001001000010100101100101222221122111122212121221122121111222111111212221222212121112121222112111111111111111111", "positions_angstrom": [[2.08, 5.47, 9.824], [1.413, 6.664, 10.706], [10.337, 1.58, 10.706], [10.174, 3.996, 5.166], [6.116, 1.654, 11.686], [6.128, 1.006, 5.644], [5.688, 1.633, 10.111], [4.032, 7.667, 8.267], [0.287, 7.834, 7.482], [8.171, 8.088, 7.831], [3.514, 9.031, 12.883], [9.475, 1.37, 5.557], [5.433, 10.312, 6.538], [3.023, 4.215, 9.42], [9.93, 8.991, 9.77], [8.895, 9.972, 11.628], [9.619, 8.668, 8.232], [2.504, 10.096, 6.8], [2.319, 4.42, 5.544], [2.261, 8.677, 5.998], [0.765, 8.012, 5.937], [6.801, 7.031, 9.839], [1.303, 0.606, 6.427], [10.314, 9.224, 5.326], [8.278, 7.476, 11.894], [5.412, 8.695, 6.22], [7.575, 3.194, 5.468], [1.981, 4.764, 12.797], [4.714, 9.388, 11.926], [4.427, 4.267, 10.228], [6.784, 7.045, 11.463], [8.779, 0.897, 10.908], [10.141, 4.017, 9.742], [4.936, 7.294, 6.963], [4.95, 4.426, 11.771], [0.639, 3.039, 10.547], [6.409, 2.52, 7.77], [6.594, 1.3, 8.831], [6.242, 6.45, 7.41], [2.051, 2.89, 9.7], [8.523, 5.543, 8.39], [9.633, 8.34, 11.385], [10.264, 0.127, 6.211], [8.09, 0.995, 9.412], [1.064, 3.699, 11.949], [3.237, 6.936, 14.594], [6.08, 5.609, 11.897], [5.807, 8.174, 12.102], [9.132, 2.937, 5.874], [0.816, 5.0, 5.798], [6.099, 10.469, 8.021], [2.199, 7.996, 10.204], [6.217, 2.586, 6.145], [9.75, 4.507, 8.264], [1.626, 4.605, 14.317], [9.269, 3.171, 7.478], [0.504, 5.069, 7.396], [4.152, 6.164, 6.087], [0.719, 6.55, 5.234], [4.339, 9.436, 10.319], [3.755, 4.588, 6.317], [3.583, 4.603, 12.59], [2.544, 9.824, 8.392], [3.454, 4.271, 7.881], [10.339, 6.866, 10.66], [7.463, 6.754, 8.403], [5.555, 3.022, 12.311], [7.742, 1.754, 11.826], [3.888, 0.28, 6.397], [4.923, 3.544, 5.818], [3.333, 8.69, 9.315], [9.679, 10.195, 7.674], [3.413, 1.738, 16.976], [2.694, 2.346, 20.943], [-0.032, 2.337, 21.138], [4.098, 7.587, 21.433], [2.726, 0.588, 22.894], [7.978, 0.589, 22.894], [2.59, 5.802, 18.829], [1.593, 10.054, 14.737], [-0.038, 5.834, 21.142], [7.972, 4.088, 22.909], [1.21, 3.81, 19.033], [6.708, 4.465, 18.684], [4.16, 0.907, 19.332], [1.753, 6.315, 12.27], [9.345, 4.084, 21.434], [2.722, 4.086, 22.904], [0.287, 0.582, 22.953], [0.627, 7.472, 15.341], [2.685, 5.831, 20.946], [3.877, 7.376, 19.326], [7.935, 5.832, 20.948], [8.038, 5.893, 18.832], [7.944, 2.348, 20.948], [-0.032, 9.332, 21.134], [8.906, 0.498, 19.138], [7.245, 0.327, 17.366], [1.436, 2.336, 22.526], [7.974, 7.585, 22.899], [9.117, 7.683, 19.275], [5.533, 7.592, 22.963], [7.06, 9.831, 15.622], [9.436, 0.679, 17.015], [5.702, 9.531, 18.581], [9.152, 4.067, 19.301], [4.098, 4.088, 21.433], [6.686, 2.34, 22.53], [5.214, 9.336, 21.141], [8.486, 8.788, 16.947], [0.556, 1.942, 16.666], [1.249, 7.266, 18.437], [9.41, 5.719, 17.282], [0.342, 9.66, 17.142], [5.478, 0.564, 15.629], [0.283, 7.585, 22.958], [-0.073, 3.872, 17.555], [5.538, 0.588, 22.956], [9.35, 7.583, 21.43], [5.531, 4.088, 22.962], [7.712, 9.203, 18.822], [4.104, 0.59, 21.429], [2.722, 7.585, 22.901], [6.682, 5.837, 22.533], [5.219, 2.341, 21.14], [7.557, 2.684, 18.844], [5.211, 5.84, 21.147], [1.999, 0.225, 16.663], [2.692, 9.335, 20.945], [4.858, 7.895, 17.621], [10.322, 7.646, 17.13], [3.9, 6.124, 17.174], [1.434, 9.332, 22.526], [3.613, 9.551, 17.109], [7.944, 9.335, 20.946], [2.613, 2.309, 18.901], [0.28, 4.084, 22.96], [9.355, 0.584, 21.428], [6.684, 9.337, 22.528], [4.283, 4.099, 15.421], [5.862, 8.231, 15.754], [1.43, 5.832, 22.53], [6.665, 7.284, 18.396], [1.756, 8.275, 13.923], [5.102, 4.152, 17.834], [5.822, 2.33, 17.894], [8.801, 0.223, 15.102], [1.653, 4.934, 16.921], [1.629, 0.636, 18.694], [10.173, 10.246, 13.895], [2.984, 5.323, 15.594], [0.725, -0.016, 9.594], [8.731, 2.644, 17.246], [5.485, 0.294, 12.306], [5.06, 0.63, 17.628], [1.589, 9.306, 19.379], [3.806, 4.103, 19.24], [0.261, 8.635, 12.54], [4.794, 7.855, 14.259], [4.587, 2.292, 15.43]]}, "run_times": ["melt and quench of 2 cells with the learned potential PET-MAD, 64 runs (160 atoms): 2,686 to 5,239 s each on 4 vCPUs (AMD EPYC, Intel Xeon).", "r²SCAN relaxation, 127 runs (160 atoms): 99 to 911 s each on 16 vCPUs (AMD EPYC, Intel Xeon).", "HSE06 single point, 3 runs (160 atoms): 622 to 738 s each on 16 vCPUs (Intel Xeon)."]}